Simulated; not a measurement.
{"formula": "LiBiMnBr6", "space_group": "P-31c", "property": "magnetic ground state among collinear orders", "method": {"name": "r²SCAN+U+rVV10 (U = 1.7 eV on Mn)", "program": "dft", "known_error": "On oxides and halides with a U in our tests, it told rightly whether a magnet has a net moment or is an antiferromagnet in 158 of 184, missed measured ordered moments by 0.3 μB on average, and gave an order to 10 of 11 that really have none. Its competing phases and elements may have used any of our builds. Put on one zero, their energies agreed within 0.13 meV per atom in nine of ten, but about one magnetic run in fifty ended in another state."}, "notes": ["The moments are spins alone, and a site's is that within a sphere whose radius is about 0.4 of its atom's shortest bond.", "The values with spin–orbit coupling rest on a further run, with no atom moved and the spins started along c. All the others leave it out.", "In our tests on five chlorides and bromides, the gap in r²SCAN with a U was up to 1.5 eV too narrow.", "With spin–orbit coupling a gap in r²SCAN+U+rVV10 is usually too narrow, so it needn't be nearer the real one than the gap without."], "caution": "Some of these results are doubtful; see the notes after them.", "structure": {"cell": {"a": 6.904, "c": 12.413}, "sites": [["Li", "2b", 0, 0, 0], ["Bi", "2c", "1/3", "2/3", 0.25], ["Mn", "2d", "2/3", "1/3", 0.25], ["Br", "12i", 0.0196, 0.3471, 0.623]], "relaxed_in": "r²SCAN+U+rVV10 (U = 1.7 eV on Mn)", "starting_structure": "a guess, made by putting other elements into a known structure and scaling its cell"}, "values": {"magnetic_order": "antiferromagnetic", "kind_of_order_is_decided_in_this_method": true, "net_moment_μB_per_formula_unit": 0.0, "site_moments_μB": {"Mn": [4.56, -4.56]}, "with_spin_orbit": {"sizes_of_spin_moments_μB": {"Mn": 4.56}}, "without_it_on_the_same_k_points": {"sizes_of_spin_moments_μB": {"Mn": 4.56}}, "list_of_orders": [{"order": "the ground state's order (spins opposed in none of the Mn–Mn pairs at 6.90 Å and all at 7.38 Å)", "energy_meV_per_magnetic_atom": -0.9}, {"order": "spins opposed in 2/3 of the Mn–Mn pairs at 6.90 Å and 2/3 at 7.38 Å", "energy_meV_per_magnetic_atom": -0.7}, {"order": "spins opposed in 2/3 of the Mn–Mn pairs at 6.90 Å and half at 7.38 Å", "energy_meV_per_magnetic_atom": -0.5}, {"order": "spins opposed in none of the Mn–Mn pairs at 6.90 Å and half at 7.38 Å", "energy_meV_per_magnetic_atom": -0.5}, {"order": "parallel spins", "energy_meV_per_magnetic_atom": 0}]}, "ground_state": {"method": "r²SCAN+U+rVV10", "program": "dft", "energy_above_hull_meV_per_atom": 21}, "notes_on_the_results": {"notes": ["By their coarse meshes of k-points, the list's energies can be several meV off.", "The lowest orders that were compared lie within 1 meV per magnetic atom of each other, so in this method the crystal would order only below about 10 K, if at all, unless other pairs of spins couple more strongly.", "Spins are parallel out to 6.90 Å, and opposed in all of the Mn–Mn pairs at 7.38 Å and in all at 10.10 Å. The spins form alternating (001) layers, 6.2 Å apart. With its spins parallel, the net moment is 5.00 μB per formula unit, which counts the spin outside the spheres too.", "This is the lowest state found from 11 collinear starts. The list's distances and energies, per Mn, are from rougher runs with fewer k-points, on the structure relaxed from parallel spins. With the full k-points, and relaxed only where that promised a gain, this state lies 0.9 meV per Mn below parallel spins. Relaxing this order promised next to no gain, so its structure is the one to which the parallel start relaxed. The list leaves out further states, from −0.4 up."]}}